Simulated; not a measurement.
{"formula": "Ca2MgPd3Ge4", "space_group": "P-4m2", "property": "electric field gradients and quadrupole couplings", "method": {"name": "r²SCAN", "program": "our DFT code", "known_error": "In our tests on 74 crystals, 83 quadrupole couplings of various elements lay typically 10% from the measured ones, and within 25% four times in five, though small ones can be far off."}, "notes": ["The gradients are for atoms at rest. Vzz is the tensor's principal value of largest size. A coupling is the size of eQVzz/h, for the isotope's tabulated quadrupole moment Q (Stone, IAEA, INDC(NDS)-0833, 2021). A site's number counts its element's sites in the structure's order."], "caution": "Some of these results are doubtful; see the notes after them.", "structure": {"cell": {"a": 4.223, "c": 10.85}, "sites": [["Ca", "2g", 0, 0.5, 0.2553], ["Mg", "1a", 0, 0, 0], ["Pd", "1b", 0.5, 0.5, 0], ["Pd", "2g", 0, 0.5, 0.6266], ["Ge", "1c", 0.5, 0.5, 0.5], ["Ge", "1d", 0, 0, 0.5], ["Ge", "2g", 0, 0.5, 0.8539]], "relaxed_in": "r²SCAN", "starting_structure": "a calculated one from the Alexandria database"}, "values": {"sites": {"Ca": {"Vzz_1e21_V_per_m2": 1.45, "asymmetry": 0.03, "isotope": "43Ca", "quadrupole_coupling_size_MHz": 1.43, "highest_NQR_line_MHz": 0.306}, "Mg": {"Vzz_1e21_V_per_m2": -0.13, "asymmetry": 0.0, "Vzz_axis": "along c", "isotope": "25Mg", "quadrupole_coupling_size_MHz": 0.632, "highest_NQR_line_MHz": 0.189}, "Pd1": {"Vzz_1e21_V_per_m2": -0.62, "asymmetry": 0.0, "isotope": "105Pd", "quadrupole_coupling_size_MHz": 9.82, "highest_NQR_line_MHz": 2.95}, "Pd2": {"Vzz_1e21_V_per_m2": -2.93, "asymmetry": 0.24, "isotope": "105Pd", "quadrupole_coupling_size_MHz": 46.8, "highest_NQR_line_MHz": 13.9}, "Ge1": {"Vzz_1e21_V_per_m2": -7.07, "asymmetry": 0.0, "isotope": "73Ge", "quadrupole_coupling_size_MHz": 33.5, "highest_NQR_line_MHz": 5.59}, "Ge2": {"Vzz_1e21_V_per_m2": -7.14, "asymmetry": 0.0, "isotope": "73Ge", "quadrupole_coupling_size_MHz": 33.9, "highest_NQR_line_MHz": 5.64}, "Ge3": {"Vzz_1e21_V_per_m2": -4.55, "asymmetry": 0.76, "isotope": "73Ge", "quadrupole_coupling_size_MHz": 21.6, "highest_NQR_line_MHz": 3.42}}}, "ground_state": {"method": "r²SCAN", "program": "our DFT code", "energy_above_hull_meV_per_atom": 68, "magnetic_order": "none"}, "notes_on_the_results": {"notes": ["The gradient at Pd1 and Pd2 is what is left of large parts that cancel. In our repeats of gradients over 0.3 × 10²¹ V/m² that passed our other checks, our DFT code's and VASP's sizes differed by over a quarter at 3 of 36 sites of Pd and 12 of 55 of Pt.", "At Ca, Pd1, Pd2, Ge1, Ge2 and Ge3, a coarser mesh of k-points may change the gradient by up to a quarter, or by 0.04 × 10²¹ V/m² where it is small."]}, "run_times": {"this_property": ["Our DFT code, r²SCAN single point with electric field gradients (10 atoms, 1,960 k-points): 24 s on 16 vCPUs (AMD EPYC).", "Our DFT code, r²SCAN single point with electric field gradients (10 atoms, 968 k-points): 54 s on 4 vCPUs (AMD EPYC).", "Together these used 10 vCPU-minutes."]}}